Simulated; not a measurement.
{"formula": "Ca2Ag9Sn", "space_group": "R-3m", "property": "orbital make-up of the electronic states", "method": {"name": "r²SCAN, with Löwdin's projections of the states", "program": "our DFT code", "known_error": "In our tests on 61 crystals, our DFT code and VASP agreed within 0.05 eV on a centre and 1 point on a share nine times in ten, but another choice of orbitals often changes a share by 10 to 60% of itself, and typically moves a centre by 0.1 eV, or by 0.3 for an early metal's d and 0.7 for a metal's p."}, "notes": ["Our DFT code projects the states on free atoms' orbitals, made orthogonal by Löwdin's method, and our own script averages over energy, so counts and shares are approximate.", "A shell's centre is the mean energy of the middle 80% of its filled states, over all its element's atoms, and its marks are the means around their 10% and 90% points. Its count includes its share of the bonds, so a formally empty shell has one too.", "Energies are from the Fermi level, and states are counted down to −12 eV, or −17 for Sn 5s and Sn 5p. A shell may have gaps between its marks, so its centre is a mean and needn't be a level. Weight in a distant band can pull a mark far out, and the centre too.", "Densities of states are of both spins, and are converged to about 5%, except beside narrow peaks and in dips. Those at the Fermi level are averaged over about 0.1 eV, so beside a steep edge they take in its tail.", "The empty d shell of Ca is projected on for the shares, and not for the counts.", "The d shell of Ca is wide enough to take in part of the neighbours' states, so its weight at the Fermi level can be too high.", "These states are calculated without spin–orbit coupling, which would split Sn 5p."], "caution": "Some of these results are doubtful; see the notes after them.", "values": {"filled_shells": {"Ag 4d": {"electrons_per_atom": 9.9, "centre_eV": -4.97, "lower_mark_eV": -6.2, "upper_mark_eV": -3.8}, "Sn 5s": {"electrons_per_atom": 1.9, "centre_eV": -6.65, "lower_mark_eV": -8.2, "upper_mark_eV": -2.4}, "Sn 5p": {"electrons_per_atom": 3.2, "centre_eV": -2.13, "lower_mark_eV": -5.5, "upper_mark_eV": -0.4}}, "states_at_the_fermi_level_per_eV_per_atom": 0.31, "mean_states_per_eV_per_atom_in_ranges_from_the_fermi_level": {"−1.5 to 0 eV": 0.32, "−0.3 to 0 eV": 0.28, "0 to 0.3 eV": 0.41, "0 to 1.5 eV": 0.38}, "shares_at_the_fermi_level_percent": {"Ca 3d": 16, "Sn 5p": 16, "Ag 4d": 8, "Sn 5s": 2, "the rest": 57}, "states_at_the_fermi_level_per_eV_per_atom_of_its_element": {"Ca 3d": 0.31, "Ag 4d": 0.034, "Sn 5s": 0.088, "Sn 5p": 0.59}}, "structure": {"cell": {"a": 5.637, "c": 27.339}, "sites": [["Ca", "6c", 0, 0, 0.366], ["Ag", "3a", 0, 0, 0], ["Ag", "6c", 0, 0, 0.1666], ["Ag", "18h", 0.1645, 0.8355, 0.749], ["Sn", "3b", 0, 0, 0.5]], "relaxed_in": "r²SCAN", "starting_structure": "a calculated one from the Alexandria database"}, "ground_state": {"method": "r²SCAN", "program": "our DFT code", "energy_above_hull_meV_per_atom": 126, "magnetic_order": "none"}, "notes_on_the_results": {"notes": ["Within 1.5 eV of the Fermi level the density of states, per eV and atom and averaged over about 0.1 eV, is highest (0.53) at +0.30 eV. It stays above half of that from −1.68 to +0.78 eV, which reaches beyond those 1.5 eV. Within 1.5 eV of the Fermi level it is lowest (0.25) at +0.80 eV.", "The rest of the states lies in shells that aren't named, such as most elements' outer s, or in no orbital, as between the atoms. At the Fermi level it is so large that the named shells are a poor description. Most metals' empty p shells aren't projected on, so their neighbours' counts and shares take in part of that weight."]}, "run_times": {"this_property": ["Our DFT code, r²SCAN single point with density of states, 2 runs (12 atoms, 8×8×8 k-mesh, 14×14×14 k-mesh for the density of states): 50 to 66 s each on 16 vCPUs (Intel Xeon).", "Of these, the runs added for the analysis of the shells (methods run: r²SCAN) used 13 vCPU-minutes.", "Of these, the runs added for the analysis of the Fermi level (methods run: r²SCAN) used 18 vCPU-minutes.", "A calculation may also rest on runs that weren't added for it."]}}